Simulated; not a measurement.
{"formula": "KBeH3", "space_group": "P2_1/c", "property": "electric field gradients and quadrupole couplings", "method": {"name": "r²SCAN", "program": "dft", "known_error": "In our tests on 74 crystals, 83 quadrupole couplings of various elements lay typically 10% from the measured ones, and within 25% four times in five, though small ones can be far off."}, "notes": ["The gradients are for atoms at rest. Vzz is the tensor's principal value of largest size. A coupling is the size of eQVzz/h, for the isotope's tabulated quadrupole moment Q (Stone, IAEA, INDC(NDS)-0833, 2021). A site's number counts its element's sites in the structure's order.", "Our tests had no ²H.", "The remaining notes are on the crystal's structure and ground state.", "The gap in r²SCAN is typically 20 to 30% too narrow, by our tests."], "values": {"sites": {"K": {"Vzz_1e21_V_per_m2": -1.03, "asymmetry": 0.5, "Vzz_axis": "at 84° to the line to its nearest atom, an H", "isotope": "39K", "quadrupole_coupling_size_MHz": 1.5, "highest_NQR_line_MHz": 0.78}, "Be": {"Vzz_1e21_V_per_m2": 0.67, "asymmetry": 0.49, "isotope": "9Be", "quadrupole_coupling_size_MHz": 0.86, "highest_NQR_line_MHz": 0.447}, "H1": {"Vzz_1e21_V_per_m2": 0.9, "asymmetry": 0.02, "isotope": "2H", "quadrupole_coupling_size_MHz": 0.063, "highest_NQR_line_MHz": 0.047}, "H2": {"Vzz_1e21_V_per_m2": 0.91, "asymmetry": 0.02, "isotope": "2H", "quadrupole_coupling_size_MHz": 0.063, "highest_NQR_line_MHz": 0.048}, "H3": {"Vzz_1e21_V_per_m2": -0.65, "asymmetry": 0.37, "isotope": "2H", "quadrupole_coupling_size_MHz": 0.045, "highest_NQR_line_MHz": 0.038}}}, "structure": {"cell": {"a": 5.908, "b": 4.803, "c": 10.596, "beta": 116.39}, "sites": [["K", "4e", 0.2252, 0.2418, 0.1805], ["Be", "4e", 0.3654, 0.6566, 0.9671], ["H", "4e", 0.2618, 0.7433, 0.3271], ["H", "4e", 0.2594, 0.7505, 0.5557], ["H", "4e", 0.3559, 0.1547, 0.4631]], "relaxed_in": "r²SCAN", "starting_structure": "a guess, made by putting other elements into another crystal's structure, and relaxing or resizing it with learned potentials"}, "ground_state": {"method": "r²SCAN", "program": "dft", "energy_above_hull_meV_per_atom": 0, "magnetic_order": "none"}, "run_times": {"this_property": ["r²SCAN single point with electric field gradients (20 atoms, 150 k-points): 5 s on 16 vCPUs (Intel Xeon)."]}}